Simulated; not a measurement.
{"material": "amorphous SiO₂/largely crystalline HfO₂ with an oxide layer of 75% Ra and 25% Ta", "family": "dipole layers between amorphous silica and largely crystalline hafnia", "design": {"dopant": "Ra", "codopant": "Ta", "share": 25}, "added_cations_1e14_per_cm2": {"Ra": 5.44, "Ta": 1.81}, "method": "Learned potentials made this structure. NEP89 quenched the two films, and PET-MAD relaxed them, and then, with every mass set to 25 u, melted the middle of the stack at 5000 K, held it at 3200 K for 4.5 ps, cooled it to 1400 K in 9 ps and then to 100 K, and relaxed it. r²SCAN at 500 eV (PAW, Γ point, dipole correction) then relaxed it for up to 12 steps, towards 0.12 eV/Å. Atoms tagged 0 stayed where the potentials put them, and those tagged 2 moved as one body. The undoped stacks' and crystalline oxides' values were calculated beforehand in the DFT code, with the same PAW files. A threshold shift is the vacuum step of a blank, which is the same stack with a layer of HfO₂, less this stack's.", "check_against_measurements": "This method missed its check: for six elements, differences between mean shifts were 0.32 V off, where 0.25 was allowed and predicting no change gives 0.44. That supports a large change's direction, and not its size. The other quantities are unchecked. No measured shift was compared for Ra.", "limits": "There is no silicon channel, gate metal or fixed charge, and the layer was put at the interface by hand. The potentials have no explicit long-range electrostatics. PET-MAD's energies favour large dipoles more than r²SCAN's do, so it probably exaggerates differences between layers. The slab's free faces can set its gap. The melt's height is fixed by an assumed volume for each oxide, which the added thickness mostly repeats.", "note": "This is one small glass. Its step scatters from glass to glass by 0.6 to 1.2 V, depending on the layer, so only the mean of many is a prediction. A state's shares are as the DFT code divides it among the atoms, and another division would give other shares.", "zero_of_the_shifts": "The blank only adds HfO₂ to HfO₂, which should shift nothing, yet its vacuum step lies 0.26 ± 0.05 V from that of the stack with no layer, for an unknown cause. So the zero of these shifts is unsure by about that much, and those from the blank were mostly more negative than the measured ones.", "threshold_shift_of_all_cells_V": {"mean": -0.951, "standard_error": 0.089, "cells": 128, "mean_from_the_stack_with_no_layer": -0.686}, "r2SCAN": {"vacuum_step_hafnia_less_silica_eV": -0.568, "slab_gap_eV": 3.53, "highest_filled_state_shares": {"O": 0.94, "Si": 0.0, "Hf": 0.05, "Ra": 0.01, "Ta": 0.0}, "lowest_empty_state_shares": {"O": 0.65, "Si": 0.07, "Hf": 0.05, "Ra": 0.19, "Ta": 0.03}, "threshold_shift_V": -1.256, "largest_force_left_eV_per_angstrom": 0.187, "dopants": {"Ra": {"effective_coordination_number": 5.58, "oxygen_bond_angstrom": 2.835, "share_of_its_oxygens_on_Si": 0.25, "share_of_its_oxygens_on_Hf": 0.67}, "Ta": {"effective_coordination_number": 4.48, "oxygen_bond_angstrom": 1.903, "share_of_its_oxygens_on_Si": 0.4, "share_of_its_oxygens_on_Hf": 0.3}}, "Si_O_Si_bridges": 45, "oxygens_on_one_Si": 6, "O_O_bonds": 0}, "structure_from_the_learned_potentials": {"cell_angstrom": [10.5, 10.5, 30.0], "elements": "O Si O O O O O O Si Si O O O Si O O O Si O O Si O O O Si Si O Si Si Si Si O O O O O O Si Si O Si O Si O O O O O Si Si O O O Si O O O Si O O Si O Si O O Si Si O O O O O Hf O O O Hf O O O O O O O O O Hf O Hf O O O O O O O Hf O O O O O Hf O Hf O O O Hf O Hf Hf Hf O O O Hf O Hf Hf O O O Hf Hf O Hf O Hf O O Hf O O O Hf O Hf Hf Hf O Hf O O Ra Ta O Ra O O O O O O Ra O Ra Ta Ra O O O Ra", "tags": "1100001100011111010100011011000110001000100101011100010010010101011010002121112222112222121221221112211112122222121211112112212221221111121221111111111111111111111", "positions_angstrom": [[1.158, 4.543, 11.474], [0.741, 1.198, 9.304], [7.84, 9.416, 5.694], [8.157, 5.403, 7.483], [1.144, 0.239, 5.941], [3.814, 4.537, 5.681], [6.999, 8.865, 10.293], [6.677, 0.898, 9.817], [5.002, 1.686, 6.216], [2.759, 5.348, 6.644], [5.724, 2.92, 5.47], [3.571, 1.081, 11.489], [4.449, 9.911, 9.739], [3.169, 10.26, 10.688], [9.014, 4.031, 11.988], [6.359, 5.032, 12.257], [7.448, 3.324, 8.992], [10.27, 3.947, 10.888], [1.737, 1.59, 8.063], [1.667, 0.146, 10.165], [8.158, 5.497, 5.856], [0.932, 2.723, 5.743], [3.029, 6.828, 6.062], [9.601, 4.858, 9.732], [8.302, 8.239, 11.145], [9.995, 9.21, 8.746], [9.626, 8.613, 10.211], [2.539, 4.702, 12.317], [6.322, 9.556, 6.26], [4.019, 7.942, 6.678], [8.679, 4.283, 8.534], [5.462, 5.774, 9.957], [8.208, 6.612, 11.354], [1.177, 5.092, 6.543], [6.14, 9.698, 7.878], [0.122, 8.522, 5.698], [3.094, 8.992, 11.699], [4.744, 5.787, 8.54], [5.435, 4.437, 5.925], [9.903, 0.354, 8.796], [8.001, 5.374, 12.429], [5.652, 0.36, 5.6], [0.051, 3.935, 6.321], [8.318, 5.698, 13.938], [9.838, 3.474, 7.715], [5.104, 2.909, 10.249], [8.956, 8.503, 7.734], [0.127, 2.401, 10.332], [4.308, 8.558, 12.701], [6.163, 2.315, 9.139], [4.578, 7.365, 8.115], [5.369, 8.294, 5.846], [9.338, 4.465, 5.367], [5.231, 5.979, 11.536], [8.583, 6.984, 5.456], [2.973, 9.179, 6.588], [3.42, 3.365, 12.382], [1.333, 9.26, 6.545], [5.412, 1.902, 7.762], [3.623, 5.748, 11.738], [9.041, 8.372, 6.112], [5.37, 7.49, 12.093], [1.845, 1.586, 6.443], [8.442, 8.969, 12.557], [5.596, 4.886, 7.487], [4.489, 2.373, 11.669], [6.062, 9.891, 9.454], [3.397, 1.702, 6.034], [3.558, 7.935, 13.997], [3.217, 5.222, 8.227], [0.969, 8.95, 8.101], [6.674, 5.241, 5.226], [6.612, 7.746, 24.347], [5.921, 10.123, 15.673], [0.068, 6.008, 24.721], [9.678, 0.644, 19.057], [8.133, 9.79, 19.562], [9.433, 9.528, 21.187], [2.51, 9.504, 24.768], [5.314, 9.496, 24.717], [2.828, 4.249, 22.944], [0.109, 4.26, 22.757], [5.185, 8.105, 18.707], [4.497, 2.523, 20.945], [2.51, 5.998, 24.762], [8.084, 0.75, 22.956], [6.61, 0.747, 24.344], [7.756, 9.5, 24.774], [8.559, 2.473, 19.389], [0.115, 0.751, 22.76], [8.017, 5.802, 17.173], [0.06, 2.511, 24.711], [2.834, 0.749, 22.953], [1.922, 4.154, 19.439], [5.365, 7.741, 22.759], [8.087, 7.754, 22.963], [4.988, 9.636, 17.501], [9.733, 2.434, 21.069], [7.096, 1.191, 19.95], [5.358, 4.246, 22.751], [2.504, 2.503, 24.763], [4.546, 0.724, 18.655], [5.266, 0.604, 20.635], [4.132, 9.464, 21.106], [3.107, 2.664, 18.95], [0.117, 7.765, 22.768], [2.218, 2.47, 17.225], [8.081, 4.255, 22.951], [3.948, 5.998, 23.234], [7.751, 2.5, 24.762], [9.199, 6.004, 23.247], [1.36, 4.252, 24.341], [0.449, 4.656, 20.674], [5.363, 0.742, 22.756], [6.639, 9.42, 20.815], [5.313, 5.992, 24.713], [5.471, 7.783, 20.686], [1.156, 9.19, 19.924], [10.489, 7.693, 20.571], [8.409, 5.862, 19.118], [5.309, 2.499, 24.71], [9.29, 5.923, 21.138], [4.266, 6.058, 21.059], [1.366, 7.754, 24.351], [1.361, 0.753, 24.345], [3.576, 1.158, 14.951], [3.95, 9.499, 23.239], [7.756, 5.997, 24.772], [9.194, 2.504, 23.237], [1.417, 6.31, 21.071], [0.066, 9.512, 24.732], [3.945, 2.5, 23.233], [7.315, 9.928, 17.69], [9.684, 4.135, 19.068], [8.674, 7.921, 19.278], [7.754, 0.847, 16.311], [9.12, 0.209, 15.144], [6.606, 4.248, 24.339], [0.466, 0.489, 20.657], [9.203, 9.504, 23.251], [2.835, 7.752, 22.956], [5.491, 4.457, 20.541], [8.473, 2.398, 17.295], [6.664, 6.236, 20.228], [2.736, 6.82, 18.76], [5.196, 0.831, 14.332], [5.654, 1.982, 12.717], [8.416, 1.007, 12.432], [2.106, 5.247, 13.793], [5.195, 9.835, 13.098], [0.069, 6.389, 18.908], [4.571, 4.164, 18.788], [6.576, 2.008, 15.112], [0.95, 7.154, 15.694], [0.203, 4.223, 16.76], [3.309, 8.983, 16.836], [1.412, 0.151, 16.606], [2.555, 6.678, 14.988], [5.961, 4.376, 16.486], [3.528, 5.825, 16.241], [7.197, 3.947, 19.564], [2.033, 1.415, 20.048], [8.657, 7.809, 15.329]]}, "structure_after_r2SCAN": {"cell_angstrom": [10.5, 10.5, 30.0], "elements": "O Si O O O O O O Si Si O O O Si O O O Si O O Si O O O Si Si O Si Si Si Si O O O O O O Si Si O Si O Si O O O O O Si Si O O O Si O O O Si O O Si O Si O O Si Si O O O O O Hf O O O Hf O O O O O O O O O Hf O Hf O O O O O O O Hf O O O O O Hf O Hf O O O Hf O Hf Hf Hf O O O Hf O Hf Hf O O O Hf Hf O Hf O Hf O O Hf O O O Hf O Hf Hf Hf O Hf O O Ra Ta O Ra O O O O O O Ra O Ra Ta Ra O O O Ra", "tags": "1100001100011111010100011011000110001000100101011100010010010101011010002121112222112222121221221112211112122222121211112112212221221111121221111111111111111111111", "positions_angstrom": [[1.155, 4.573, 11.548], [0.741, 1.206, 9.316], [7.84, 9.416, 5.694], [8.157, 5.403, 7.483], [1.144, 0.239, 5.941], [3.814, 4.537, 5.681], [7.05, 8.871, 10.245], [6.71, 0.917, 9.809], [5.002, 1.686, 6.216], [2.759, 5.348, 6.644], [5.724, 2.92, 5.47], [3.502, 1.161, 11.478], [4.483, 9.974, 9.758], [3.183, 10.304, 10.7], [9.009, 4.026, 11.946], [6.343, 5.016, 12.169], [7.448, 3.324, 8.992], [10.301, 3.978, 10.895], [1.737, 1.59, 8.063], [1.684, 0.141, 10.132], [8.158, 5.497, 5.856], [0.932, 2.723, 5.743], [3.029, 6.828, 6.062], [9.627, 4.864, 9.709], [8.329, 8.263, 11.151], [9.995, 9.21, 8.746], [9.656, 8.573, 10.189], [2.564, 4.846, 12.382], [6.322, 9.556, 6.26], [4.019, 7.942, 6.678], [8.679, 4.283, 8.534], [5.562, 5.746, 9.88], [8.236, 6.632, 11.395], [1.177, 5.092, 6.543], [6.14, 9.698, 7.878], [0.122, 8.522, 5.698], [3.107, 9.014, 11.677], [4.744, 5.787, 8.54], [5.435, 4.437, 5.925], [9.903, 0.354, 8.796], [7.974, 5.349, 12.402], [5.652, 0.36, 5.6], [0.051, 3.935, 6.321], [8.195, 5.555, 13.946], [9.838, 3.474, 7.715], [5.077, 2.917, 10.242], [8.956, 8.503, 7.734], [0.159, 2.424, 10.325], [4.38, 8.532, 12.589], [6.152, 2.322, 9.158], [4.578, 7.365, 8.115], [5.369, 8.294, 5.846], [9.338, 4.465, 5.367], [5.237, 5.971, 11.441], [8.583, 6.984, 5.456], [2.973, 9.179, 6.588], [3.422, 3.462, 12.43], [1.333, 9.26, 6.545], [5.412, 1.902, 7.762], [3.628, 5.75, 11.538], [9.041, 8.372, 6.112], [5.415, 7.504, 11.884], [1.845, 1.586, 6.443], [8.477, 9.031, 12.53], [5.596, 4.886, 7.487], [4.443, 2.44, 11.697], [6.096, 9.912, 9.466], [3.397, 1.702, 6.034], [3.814, 7.845, 13.902], [3.217, 5.222, 8.227], [0.969, 8.95, 8.101], [6.674, 5.241, 5.226], [6.796, 7.462, 24.314], [5.969, 9.972, 15.603], [0.252, 5.723, 24.687], [9.775, 0.361, 18.976], [8.256, 9.49, 19.52], [9.581, 9.26, 21.146], [2.694, 9.22, 24.734], [5.499, 9.211, 24.683], [3.013, 3.964, 22.91], [0.293, 3.975, 22.724], [5.21, 7.881, 18.691], [4.651, 2.226, 20.919], [2.695, 5.714, 24.728], [8.269, 0.465, 22.923], [6.795, 0.463, 24.31], [7.941, 9.216, 24.74], [8.657, 2.214, 19.333], [0.3, 0.466, 22.727], [8.204, 5.574, 17.159], [0.245, 2.227, 24.678], [3.019, 0.464, 22.919], [2.064, 3.84, 19.402], [5.55, 7.456, 22.725], [8.271, 7.469, 22.929], [5.106, 9.323, 17.409], [9.897, 2.117, 21.015], [7.204, 0.891, 19.894], [5.542, 3.961, 22.718], [2.689, 2.219, 24.729], [4.607, 0.353, 18.579], [5.393, 0.313, 20.596], [4.28, 9.183, 21.088], [3.233, 2.344, 18.892], [0.301, 7.48, 22.734], [2.264, 2.091, 17.256], [8.265, 3.97, 22.917], [4.133, 5.714, 23.201], [7.936, 2.216, 24.729], [9.383, 5.719, 23.213], [1.545, 3.968, 24.307], [0.58, 4.378, 20.606], [5.548, 0.458, 22.722], [6.788, 9.117, 20.784], [5.498, 5.707, 24.679], [5.599, 7.504, 20.652], [1.246, 8.943, 19.768], [10.669, 7.422, 20.522], [8.563, 5.577, 19.078], [5.494, 2.214, 24.676], [9.435, 5.661, 21.111], [4.426, 5.772, 21.042], [1.551, 7.469, 24.317], [1.546, 0.468, 24.312], [3.72, 1.113, 14.914], [4.134, 9.215, 23.206], [7.941, 5.712, 24.738], [9.379, 2.22, 23.204], [1.567, 6.02, 21.047], [0.251, 9.227, 24.698], [4.129, 2.215, 23.199], [7.285, 9.59, 17.679], [9.822, 3.828, 18.996], [8.872, 7.654, 19.217], [7.787, 0.557, 16.308], [9.325, -0.071, 15.39], [6.791, 3.964, 24.306], [0.568, 0.251, 20.619], [9.387, 9.22, 23.218], [3.02, 7.467, 22.922], [5.617, 4.169, 20.481], [8.288, 2.161, 17.317], [6.766, 6.0, 20.08], [2.945, 6.355, 18.776], [5.288, 0.726, 14.243], [5.633, 2.014, 12.695], [8.435, 1.078, 12.556], [2.255, 5.529, 13.795], [5.276, 9.836, 12.912], [0.238, 6.05, 18.922], [4.738, 3.827, 18.729], [6.856, 1.743, 14.915], [1.102, 7.127, 15.83], [0.604, 4.157, 16.767], [3.517, 8.404, 16.502], [1.323, -0.311, 16.995], [2.836, 6.895, 15.252], [6.21, 4.157, 16.338], [3.629, 5.565, 16.203], [7.388, 3.696, 19.709], [2.178, 1.11, 20.044], [8.931, 7.578, 15.358]]}, "run_times": ["melt and quench of 2 cells with the learned potential PET-MAD, 64 runs (163 atoms): 2,093 to 5,482 s each on 4 vCPUs (AMD EPYC, Intel Xeon).", "r²SCAN relaxation, 128 runs (163 atoms): 359 to 2,235 s each on 16 vCPUs (AMD EPYC, Intel Xeon).", "HSE06 single point, 4 runs (163 atoms): 521 to 1,198 s each on 16 vCPUs (AMD EPYC, Intel Xeon)."]}